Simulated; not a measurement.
{"formula": "Mg3ZnO4", "space_group": "Cm", "property": "core-level shift in X-ray photoemission", "of": {"line": "Zn 2p", "reference": "zinc, in space group 194"}, "method": {"name": "r²SCAN without spin–orbit coupling, with a core electron taken out of one atom in a supercell of 64 atoms, and the valence electrons relaxed (ΔSCF). Our own script subtracts the reference crystal's result", "program": "VASP 6.6.1, with our DFT code and pydefect 0.10.1 for a charged supercell's images", "known_error": "In our tests on 16 lines of oxides with a gap, 11 shifts were 0.4 to 1.5 eV above the measured ones, by 1.1 on average, and the others, which were Ti's and those of the narrow-gap Bi₂O₂Se, were up to 0.8 below them."}, "notes": ["The hole leaves the supercell charged. The screening part includes a correction of +0.72 eV for its periodic images, with the electrons' permittivity of 3.1 that our DFT code gives in r²SCAN.", "Counted from the valence band's top, as the known error's measurements of such crystals are too, a shift tells as much of that top as of the atom's charge. Counted from the Fermi level, as most spectra are, the line would lie higher by up to that top's real distance from the conduction band. The top is r²SCAN's, whose error differs between kinds of state, so a small shift between two crystals with unlike tops may be the functional's.", "A positive shift is a higher binding energy than the reference's. The initial-state part is from the level's depth in the ground state, and the screening part is positive where the hole is screened less well than in the reference. Satellites, vibrations and surfaces are left out.", "The level's depth is from the crystal's own cell, and the screening part from two runs of the supercell with the same settings, with the hole and without. There the hole's atom is a species of its own, and the others may have softer PAW files.", "The reference was calculated at its measured structure.", "The remaining notes are on the crystal's structure and ground state.", "The gap in r²SCAN is typically 20 to 30% too narrow, by our tests."], "caution": "The crystal's structure or ground state is in some doubt; see the notes after the results.", "values": {"binding_energy_from_the_valence_band_top_eV": 1019.51, "binding_energy_shift_eV": -2.29, "initial_state_part_eV": -4.62, "screening_part_eV": 2.34, "counted_from": "the valence band's top", "reference_counted_from": "the Fermi level"}, "structure": {"cell": {"a": 11.656, "b": 3.274, "c": 5.655, "beta": 119}, "sites": [["Mg", "2a", 0, 0, 0], ["Mg", "2a", 0.2488, 0, 0.915], ["Mg", "2a", 0.498, 0, 0.5028], ["Zn", "2a", 0.7461, 0, 0.4172], ["O", "2a", 0.0554, 0, 0.723], ["O", "2a", 0.3032, 0, 0.3046], ["O", "2a", 0.5503, 0, 0.2197], ["O", "2a", 0.8053, 0, 0.8086]], "relaxed_in": "r²SCAN", "starting_structure": "an ordered model of a disordered alloy, made by putting other elements into a structure from the Materials Project or the Crystallography Open Database and relaxing it with the learned potential PET-OMat"}, "ground_state": {"method": "r²SCAN", "program": "our DFT code", "energy_above_hull_meV_per_atom": 82, "magnetic_order": "none"}, "notes_on_the_results": {"notes": ["The remaining notes are on the crystal's structure and ground state.", "Another structure of this formula, one from the Materials Project in space group Pm-3m, lies 60 meV per atom below the crystal."]}, "run_times": {"this_property": ["Our DFT code, r²SCAN DFPT permittivity and Born charges with their ground state (8 atoms, 96 k-points, further k-points of its own for the field's response): 8 s on 16 vCPUs (AMD EPYC).", "pydefect, image-charge correction: 2 s on 4 vCPUs (AMD EPYC).", "Its runs, timed or not, include those on its reference."]}}